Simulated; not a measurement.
{"formula": "La3FeO6", "space_group": "Cmc2_1", "property": "relaxed structure and formation energy", "method": {"name": "r²SCAN+U (U = 2.5 eV on Fe)", "program": "dft", "known_error": "On oxides and halides with a U in our tests, it missed measured formation enthalpies by 0.03 eV per atom and volumes by 1% on average."}, "notes": ["A learned potential took the relaxation's first steps, and DFT finished it. No distortion of lower symmetry was looked for, except any that an order of spins or orbitals brings, so the crystal may be unstable against one.", "The hull is built from a list of measured and predicted phases of these elements, in the same method. Most of those were relaxed by a learned potential and then loosely by DFT, which in a few left the potential's cell as it was.", "The energies of the metals with a U, and of O₂, F₂ and Cl₂, each have a shift that is fitted to measured formation enthalpies.", "A label such as La1 counts that element's sites, in the structure's order.", "The formation energy is relative to double hcp La, Fe's fitted energy and O₂'s fitted energy.", "Our list of phases has no other structure of this formula, so none was compared.", "In our tests on oxides, the gap in r²SCAN with a U missed measured ones by 0.5 eV on average, and was about as often too wide as too narrow.", "r²SCAN+U can choose the wrong magnetic order, or give one to a crystal that really has none."], "structure": {"cell": {"a": 9.404, "b": 11.831, "c": 5.713}, "sites": [["La", "4a", 0, 0.1053, 0], ["La", "8b", 0.1937, 0.393, 0.0374], ["Fe", "4a", 0, 0.3083, 0.5729], ["O", "4a", 0, 0.2855, 0.2449], ["O", "4a", 0, 0.455, 0.7058], ["O", "8b", 0.1521, 0.2397, 0.7397], ["O", "8b", 0.1594, 0.0116, 0.2713]], "relaxed_in": "r²SCAN+U (U = 2.5 eV on Fe)", "before_relaxation": {"source": "a calculated one from the Materials Project", "space_group": "Cmc2_1", "cell": {"a": 9.386, "b": 11.808, "c": 5.697}, "sites": [["La", "4a", 0, 0.1054, 0], ["La", "8b", 0.1936, 0.3931, 0.0373], ["Fe", "4a", 0, 0.308, 0.5727], ["O", "4a", 0, 0.2853, 0.245], ["O", "4a", 0, 0.455, 0.7041], ["O", "8b", 0.152, 0.2398, 0.7399], ["O", "8b", 0.1594, 0.0115, 0.2711]]}}, "values": {"formation_energy_eV_per_atom": -3.3, "energy_above_hull_meV_per_atom": 10, "band_gap_eV": 3.19, "gap_is_direct": false, "least_direct_gap_eV": 3.64, "density_g_per_cm3": 5.94, "volume_Å3_per_atom": 15.89, "magnetic_order": "ferromagnetic", "kind_of_order_is_decided_in_this_method": true, "net_moment_μB_per_formula_unit": 5.0, "dimensions_of_bonding": 3, "is_polar": true, "nearest_neighbours_Å": {"Fe–O": 1.89, "La–O": 2.34}, "neighbours": {"La1": "7 O (4 at 2.42, 1 at 2.55 and 2 at 2.60 Å)", "La2": "7 O at 2.34 to 2.73 Å", "Fe": "4 O (2 at 1.89 and 2 at 1.90 Å) [FeO₄ tetrahedron, angles 98 to 122°]", "O1 and O3": "1 Fe at 1.89 to 1.90 Å and 3 La at 2.43 to 2.60 Å", "O2": "1 Fe at 1.89 Å and 4 La at 2.73 Å", "O4": "4 La (1 at 2.34, 1 at 2.38 and 2 at 2.42 Å)"}, "shortest_distances_of_other_pairs_Å": {"La–Fe": 3.37, "La–La": 3.64}, "lowest_mixture_of_other_formulas": [{"formula": "La2O3", "space_group": "P-3m1", "share_of_atoms": 0.5, "formation_energy_eV_per_atom": -3.771, "structure_is_from": "the Materials Project"}, {"formula": "LaFeO3", "space_group": "Pnma", "share_of_atoms": 0.5, "formation_energy_eV_per_atom": -2.848, "structure_is_from": "the Materials Project"}], "energy_above_that_mixture_meV_per_atom": 10}, "notes_on_the_results": {"notes": ["The relaxed crystal is itself among the listed phases, one from the Materials Project, and the Materials Project or the COD lists a sample in its space group.", "Occupations of the d shells' natural orbitals, out of 1 for each spin, with U = 2.5 eV on Fe: Fe, majority 1.00 × 2, 0.99 × 3 and minority 0.23 × 2, 0.20, 0.13, 0.12.", "The band gap runs from the top of the valence bands at the zone-boundary point k = (0.5, 0.5, 0) in the majority spin to the bottom of the conduction bands at Γ in the other. The least direct gap within one spin lies at Γ. Here k is in the reciprocal axes of the conventional cell."]}, "run_times": {"relaxation_and_ground_state": ["r²SCAN+U single point, 6 runs (20 atoms): from 10 s (32 k-points, light settings) to 74 s (32 k-points, spin-polarised, light settings) on 4 vCPUs (AMD EPYC), summing to 3.3 min.", "r²SCAN+U single point, 9 runs (spin-polarised): from 16 s (40 atoms, 16 k-points, light settings) to 77 s (40 atoms, 64 k-points) on 16 vCPUs, summing to 6.0 min.", "r²SCAN+U single point (80 atoms, 32 k-points, spin-polarised): 5.6 min on 32 vCPUs (AMD EPYC).", "r²SCAN+U relaxation (20 atoms, 32 k-points, spin-polarised, 7 steps): 66 s on 16 vCPUs (AMD EPYC).", "r²SCAN+U single point with band energies, 2 runs (20 atoms, 128 k-points, spin-polarised): 42 s (bands at 19 k-points) and 91 s (bands at 55 k-points) on 16 vCPUs (AMD EPYC).", "Together these used 5.7 vCPU-hours."]}}